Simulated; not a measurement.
{"formula": "RbIn2Sn2Cl7", "space_group": "Imm2", "property": "band gap", "method": {"name": "HSE06, without phonons or spin–orbit coupling, but for the values that name the coupling", "program": "dft", "known_error": "In our tests on 31 oxides and halides of Zn, Cd, Ga, In, Ge, Sn or Sb, HSE06's gap was nearly always narrower than the measured one, by 0.55 eV on average."}, "notes": ["The change that spin–orbit coupling makes to the gap is from HSE06 made self-consistent with it.", "If this is a halide perovskite, its gap with the coupling is far too narrow: in our tests by 0.5 eV with germanium, and in static cubic cells by 1.1 to 2.1 with tin and 1.5 with lead.", "Coordinates of k are in the reciprocal axes of the conventional cell."], "structure": {"cell": {"a": 5.505, "b": 23.138, "c": 6.134}, "sites": [["Rb", "2a", 0, 0, 0], ["In", "4d", 0, 0.2886, 0.4254], ["Sn", "4d", 0, 0.3881, 0.0271], ["Cl", "2b", 0, 0.5, 0.1385], ["Cl", "4d", 0, 0.1065, 0.5283], ["Cl", "4d", 0, 0.2646, 0.8755], ["Cl", "4d", 0, 0.4145, 0.625]], "relaxed_in": "r²SCAN+rVV10", "starting_structure": "a calculated one from the Alexandria database"}, "values": {"band_gap_eV": 2.36, "gap_type": "direct", "valence_top_at": "zone-boundary point k = (0.5, 0.5, 0.5)", "conduction_bottom_at": "zone-boundary point k = (0.5, 0.5, 0.5)", "least_direct_gap_eV": 2.36, "band_gap_with_spin_orbit_eV": 2.21, "least_direct_gap_with_spin_orbit_eV": 2.21}, "ground_state": {"method": "r²SCAN+rVV10", "program": "dft", "energy_above_hull_meV_per_atom": 106, "band_gap_eV": 1.97, "band_gap_with_spin_orbit_eV": 1.83, "magnetic_order": "none"}, "notes_on_the_results": {"notes": ["The valence bands are as high at the zone-boundary point k = (0.5, 0, 0.5), to within 0.01 eV."]}, "run_times": {"this_property": ["HSE06 single point with band energies, 2 runs (12 atoms): 19 s (25 k-points, bands at 4 k-points) and 23 s (9 k-points, bands at 2 k-points) on 16 vCPUs (Intel Xeon).", "HSE06+SOC single point with band energies (12 atoms, 9 k-points, bands at 2 k-points): 2.4 min on 16 vCPUs (Intel Xeon).", "Together these used 50 vCPU-minutes."]}}